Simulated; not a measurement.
{"formula": "Ni2AuAl", "space_group": "P4/mmm", "property": "orbital make-up of the electronic states", "method": {"name": "r²SCAN, with Löwdin's projections of the states", "program": "our DFT code", "known_error": "In our tests on 61 crystals, our DFT code and VASP agreed within 0.05 eV on a centre and 1 point on a share nine times in ten, but another choice of orbitals often changes a share by 10 to 60% of itself, and typically moves a centre by 0.1 eV, or by 0.3 for an early metal's d and 0.7 for a metal's p."}, "notes": ["Our DFT code projects the states on free atoms' orbitals, made orthogonal by Löwdin's method, and our own script averages over energy, so counts and shares are approximate.", "A shell's centre is the mean energy of the middle 80% of its filled states, over all its element's atoms, and its marks are the means around their 10% and 90% points. Its count includes its share of the bonds, so a formally empty shell has one too.", "Energies are from the Fermi level, and states are counted down to −12 eV, or −17 for Al 3p. A shell may have gaps between its marks, so its centre is a mean and needn't be a level. Weight in a distant band can pull a mark far out, and the centre too.", "Densities of states are of both spins, and are converged to about 5%, except beside narrow peaks and in dips. Those at the Fermi level are averaged over about 0.1 eV, so beside a steep edge they take in its tail.", "The rest of the states lies in shells that aren't named, such as most elements' outer s, or in no orbital, as between the atoms. Most metals' empty p shells aren't projected on, so their neighbours' counts and shares take in part of that weight.", "These states are calculated without spin–orbit coupling, which would split Au 5d."], "structure": {"cell": {"a": 3.761, "c": 3.602}, "sites": [["Ni", "2e", 0, 0.5, 0.5], ["Au", "1a", 0, 0, 0], ["Al", "1c", 0.5, 0.5, 0]], "relaxed_in": "r²SCAN", "starting_structure": "a calculated one, made by putting other elements into a structure from the Materials Project or the Crystallography Open Database and relaxing it with the learned potential PET-OMat"}, "values": {"filled_shells": {"Ni 3d": {"electrons_per_atom": 8.9, "centre_eV": -1.52, "lower_mark_eV": -3.4, "upper_mark_eV": -0.5}, "Au 5d": {"electrons_per_atom": 9.6, "centre_eV": -5.65, "lower_mark_eV": -6.8, "upper_mark_eV": -2.9}, "Al 3p": {"electrons_per_atom": 2.4, "centre_eV": -4.51, "lower_mark_eV": -7.9, "upper_mark_eV": -1.6}}, "states_at_the_fermi_level_per_eV_per_atom": 0.27, "mean_states_per_eV_per_atom_in_ranges_from_the_fermi_level": {"−1.5 to 0 eV": 1.86, "−0.3 to 0 eV": 0.76, "0 to 0.3 eV": 0.15, "0 to 1.5 eV": 0.34}, "shares_at_the_fermi_level_percent": {"Ni 3d": 70, "Al 3p": 11, "Au 5d": 5, "the rest": 14}, "states_at_the_fermi_level_per_eV_per_atom_of_its_element": {"Ni 3d": 0.38, "Au 5d": 0.053, "Al 3p": 0.12}}, "ground_state": {"method": "r²SCAN", "program": "our DFT code", "energy_above_hull_meV_per_atom": 30, "magnetic_order": "none"}, "notes_on_the_results": {"notes": ["Within 1.5 eV of the Fermi level the density of states, per eV and atom and averaged over about 0.1 eV, is highest (3.06) at −1.10 eV. It stays above half of that from −2.12 to −0.68 eV, which reaches beyond those 1.5 eV. Within 1.5 eV of the Fermi level it is lowest (0.13) at +0.25 eV."]}, "run_times": {"this_property": ["Our DFT code, r²SCAN single point with density of states (4 atoms, 10×10×10 k-mesh, 18×18×18 k-mesh for the density of states): 22 s on 4 vCPUs (AMD EPYC)."]}}